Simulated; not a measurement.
{"formula": "Mg2SnSiAs4", "space_group": "I-4", "property": "point defect", "of": {"defect": "Mg on Sn's site"}, "method": {"name": "DD-RSH-CAM supercell at one k-point, with the atoms held where r²SCAN+rVV10 left them after a search in PBEsol, and corrected for its size", "program": "VASP 6.6.1, with our DFT code for the band gap and the permittivities, and pydefect 0.10.1 for the correction"}, "notes": ["Charges from 0 to −2 were calculated, in a supercell of 48 atoms whose images lie 11.0 Å apart. There, at one mean-value k-point, away from Γ, VASP relaxed nine defect structures with PBEsol, and then, with r²SCAN+rVV10, the best at each charge that the defect held. A relaxation stops, often at its first step in the second functional, once it is predicted to gain under 4 meV more in the first or 8 meV in the second, and that gain is counted. One that runs out of steps may have up to 50 meV left. The size correction (after Kumagai and Oba) uses a static permittivity of 11.3 to 11.8 by axis.", "VASP then ran DD-RSH-CAM on four of the defect's structures and on the perfect cell, with the atoms held. Those are the states that were stable in r²SCAN or might become so, and the hybrid hasn't tested any other charge. The valence-band top is the perfect cell's highest level, moved by r²SCAN's step from its k-point to the true top, and the gap of 2.1 eV is DD-RSH-CAM's by our DFT code. These values leave out spin–orbit coupling, which narrows the ground state's gap by 0.06 eV. DD-RSH-CAM's share of exact exchange falls from 100% at short range to 11% at long range, which is the inverse of the crystal's electronic permittivity, and is half way between at 0.4 Å.", "This Mg has no valence electron left to give once the defect's charge is −2, so at 0 the further holes are on the host's atoms. Only the nearest neighbours are listed, so longer bonds may be left out.", "The remaining notes are on the crystal's structure and ground state.", "The gap in r²SCAN+rVV10 is typically 20 to 30% too narrow, by our tests."], "caution": "Some of these results are doubtful; see the notes after them.", "values": {"host_band_gap_eV": 2.07, "stable_charges": [0, -1, -2], "further_charges_may_be_stable": true, "transition_levels": [{"charges": "0/-1", "above_valence_band_eV": null, "below_conduction_band_eV": null}, {"charges": "-1/-2", "above_valence_band_eV": 0.8, "below_conduction_band_eV": 1.27}]}, "structure": {"cell": {"a": 5.979, "c": 11.294}, "sites": [["Mg", "2a", 0, 0, 0], ["Mg", "2c", 0, 0.5, 0.25], ["Sn", "2b", 0, 0, 0.5], ["Si", "2d", 0, 0.5, 0.75], ["As", "8g", 0.2297, 0.268, 0.8665]], "relaxed_in": "r²SCAN+rVV10", "starting_structure": "a calculated one from the Open Quantum Materials Database"}, "ground_state": {"method": "r²SCAN+rVV10", "program": "our DFT code", "energy_above_hull_meV_per_atom": 3, "magnetic_order": "none"}, "notes_on_the_results": {"notes": ["A carrier that is widely spread in r²SCAN isn't shown to be localised in the hybrid. In so small a cell its exchange with itself and the size correction then make its level too deep, so that isn't settled. In our tests such acceptors came out 0.15 to 0.35 eV deeper than measured.", "As the Fermi level rises through the gap, the defect's charge goes from 0 to −1, then −2. (0/−1) isn't settled, and came out 0.33 eV above the valence-band top and 1.74 eV below the conduction-band bottom. (−1/−2) lies 0.80 eV above the valence-band top and 1.27 eV below the conduction-band bottom. No positive state was found to be stable in the gap.", "Counting from the valence-band top, the study from r²SCAN+rVV10's energies, in HSE06's gap of 1.9 eV, has (0/−1) not settled; (−1/−2) at 0.76 eV. That puts (−1/−2) 1.13 eV below HSE06's conduction-band bottom. That study's energy at a charge of −1 isn't plain r²SCAN's, whose self-interaction tends to spread a carrier. The trapped hole's energy is taken from its orbital, as calculated in the same structure without that carrier.", "At a charge of −2, it has 4 As at 2.56 Å, where Sn had 4 As at 2.61 Å. At a charge of −1, with one unpaired electron and 48% of the atoms' spin on two As, it has 4 As at 2.55 to 2.63 Å, where Sn had 4 As at 2.61 Å. At a charge of 0, it has 4 As at 2.48 to 2.68 Å, where Sn had 4 As at 2.61 Å, and lies 0.6 Å off the site, and 2 As atoms have moved 0.7 to 0.8 Å off their sites, and two As have formed a bond of 2.77 Å.", "With self-interaction taken out, the study in r²SCAN traps a hole 0.76 eV from the valence-band top, at a charge of −1. Methods can differ by half an eV or more on such a carrier, even on one structure.", "No run was made at a positive charge, since the search stops where PBEsol shows no level of the defect's own for more holes, so such a state isn't ruled out."], "on_the_method": {"known_error": "This sort of defect wasn't checked systematically, but donors' levels deeper than 0.1 eV were 0.4 eV from measured ones on average, and anion vacancies' 0.2 eV."}}, "run_times": {"this_property": ["Our DFT code, r²SCAN DFPT permittivity and Born charges with their ground state (8 atoms, 75 k-points, 7×7×7 k-mesh for the density and further k-points of its own for the field's response): 33 s on 16 vCPUs (AMD EPYC).", "Our DFT code, RPA@r²SCAN dielectric matrix at one q-point with its ground state (8 atoms, 4 k-points, 842 empty bands, 150 eV screening cutoff): 15 s on 16 vCPUs (AMD EPYC).", "Our DFT code, DD-RSH-CAM single point (8 atoms, 4×4×4 k-mesh): 42 s on 16 vCPUs (AMD EPYC).", "Our DFT code, DD-RSH-CAM's screened stand-in single point with band energies (8 atoms, 4×4×4 k-mesh, bands at 3 k-points): 65 s on 16 vCPUs (AMD EPYC).", "Our DFT code, r²SCAN single point, 2 runs (8 atoms): 8 s (4×4×4 k-mesh) and 13 s (200 k-points) on 4 vCPUs (AMD EPYC).", "Our DFT code, r²SCAN single point with band energies, 2 runs (8 atoms, 4×4×4 k-mesh): 10 s (bands at 18 k-points) and 19 s (bands at 62 k-points) on 4 vCPUs (AMD EPYC).", "Our DFT code, HSE06 single point with band energies (8 atoms, 4×4×4 k-mesh, bands at 3 k-points): 59 s on 16 vCPUs (AMD EPYC).", "Our DFT code, r²SCAN single point with band energies (8 atoms, 5×5×5 k-mesh, bands at 4 k-points): 9 s on 4 vCPUs (AMD EPYC).", "Our DFT code, r²SCAN DFPT Γ-point phonons, permittivity and Born charges with their ground state (8 atoms, 75 k-points, 7×7×7 k-mesh for the density and further k-points of its own for the field's response): 69 s on 16 vCPUs (AMD EPYC).", "pydefect, finite-size charge corrections, 14 runs: 2 s each on 4 vCPUs (AMD EPYC), summing to 28 s.", "Its runs, timed or not, include those on the perfect crystal, and the semilocal search for the defect's structures."]}}